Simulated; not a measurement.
{"formula": "CoTiTaO6", "space_group": "P4_2nm", "property": "effective masses", "method": {"name": "r²SCAN+U without spin–orbit coupling or phonons, as the bare bands' conductivity masses, averaged over each edge's carriers at 300 K", "program": "The DFT code and BoltzTraP2 26.3.1", "known_error": "We have no test on the edges of a gap that may lie between d levels, whose masses depend strongly on the functional and the U."}, "notes": ["A carrier's mass is the harmonic mean over directions.", "The distance to the next band is the least at one k-point, among the states within 0.1 eV of the edge.", "The remaining notes are on the crystal's structure and ground state.", "In a compound of low-spin Fe, Co or Ni without moments, the gap in r²SCAN+U can be too wide as well as too narrow."], "caution": "Some of these results are doubtful; see the notes after them.", "values": {"electron_mass_mₑ": 1.1, "electron_masses_by_direction_mₑ": {"in the ab plane": 1.1, "along c": 0.95}, "electron_density_of_states_mass_mₑ": 1.0, "effective_density_of_conduction_states_at_300_K_per_cm3": 2.6e+19, "conduction_bottom_at": "Γ", "distance_to_the_next_conduction_band_eV": 0.43, "hole_mass_mₑ": 2.0, "hole_masses_by_direction_mₑ": {"in the ab plane": 1.9, "along c": 2.2}, "hole_density_of_states_mass_mₑ": 2.1, "effective_density_of_valence_states_at_300_K_per_cm3": 7.5e+19, "valence_top_at": "Γ", "distance_to_the_next_valence_band_eV": 0.0}, "structure": {"cell": {"a": 4.574, "c": 8.885}, "sites": [["Co", "2a", 0, 0, 0], ["Ti", "2a", 0, 0, 0.3305], ["Ta", "2a", 0, 0, 0.6666], ["O", "4c", 0.1915, 0.1915, 0.1645], ["O", "4c", 0.1957, 0.1957, 0.837], ["O", "4c", 0.201, 0.201, 0.5004]], "relaxed_in": "r²SCAN+U (U = 2.3 eV on Co and 1.4 eV on Ti)", "starting_structure": "a calculated one from the Alexandria database"}, "ground_state": {"method": "r²SCAN+U", "program": "dft", "energy_above_hull_meV_per_atom": 49, "magnetic_order": "none"}, "notes_on_the_results": {"notes": ["The gap of these bands, 1.66 eV, is well under HSE06's with spin–orbit coupling, 2.79, but HSE06 can overstate the gaps of such compounds, so either may be the nearer."]}, "run_times": {"this_property": ["r²SCAN+U single point with band energies (18 atoms, 192 k-points, bands at 40 k-points): 54 s on 4 vCPUs (Intel Xeon).", "r²SCAN+U single point with band energies, 4 runs (18 atoms, 192 k-points): from 14 s (bands at 159 k-points) to 45 s (bands at 320 k-points) on 16 vCPUs, summing to 98 s.", "BoltzTraP2, band interpolation and Boltzmann transport (18 atoms, 6 bands, 311 irreducible k-points): 5 s on 4 vCPUs (AMD EPYC).", "Together these used 30 vCPU-minutes."]}}